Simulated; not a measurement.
{"formula": "Ba6ZrS8", "space_group": "Fm-3m", "property": "electric field gradients and quadrupole couplings", "method": {"name": "r²SCAN+rVV10", "program": "dft", "known_error": "In our tests on 74 crystals, 83 quadrupole couplings of various elements lay typically 10% from the measured ones, and within 25% four times in five, though small ones can be far off."}, "notes": ["The gradients are for atoms at rest. Vzz is the tensor's principal value of largest size. A coupling is the size of eQVzz/h, for the isotope's tabulated quadrupole moment Q (Stone, IAEA, INDC(NDS)-0833, 2021). A site's number counts its element's sites in the structure's order.", "The remaining notes are on the crystal's structure and ground state.", "The gap in r²SCAN+rVV10 is typically 20 to 30% too narrow, by our tests."], "values": {"sites": {"Ba": {"Vzz_1e21_V_per_m2": 8.6, "asymmetry": 0.46, "isotope": "137Ba", "quadrupole_coupling_size_MHz": 49.1, "highest_NQR_line_MHz": 25.4}, "Zr": {"Vzz_1e21_V_per_m2": 0.0}, "S1": {"Vzz_1e21_V_per_m2": 0.0}, "S2": {"Vzz_1e21_V_per_m2": 2.41, "asymmetry": 0.0, "Vzz_axis": "along ⟨100⟩ (towards a neighbouring Zr)", "isotope": "33S", "quadrupole_coupling_size_MHz": 4.04, "highest_NQR_line_MHz": 2.02}}}, "structure": {"cell": {"a": 12.519}, "sites": [["Ba", "24d", 0, 0.25, 0.25], ["Zr", "4a", 0, 0, 0], ["S", "8c", 0.25, 0.25, 0.25], ["S", "24e", 0.2103, 0, 0]], "relaxed_in": "r²SCAN+rVV10", "starting_structure": "a calculated one, made by putting other elements into a structure from the Materials Project or the Crystallography Open Database and relaxing it with the learned potential PET-OMat"}, "ground_state": {"method": "r²SCAN+rVV10", "program": "dft", "energy_above_hull_meV_per_atom": 46, "magnetic_order": "none"}, "notes_on_the_results": {"notes": ["By Löwdin's projections, S2's p orbital along the axis of Vzz holds 1.59 electrons, and the two across it 1.62 each on average. These counts move charge from anions to cations, so they compare only between sites with like neighbours, and to about 0.03 electron. In our tests an imbalance of under 0.2 electron followed the gradient poorly."]}, "run_times": {"this_property": ["r²SCAN+rVV10 single point with electric field gradients (15 atoms, 5×5×5 k-mesh): 17 s on 4 vCPUs (AMD EPYC).", "r²SCAN+rVV10 single point (15 atoms, 5×5×5 k-mesh): 26 s on 4 vCPUs (AMD EPYC).", "Together these used 2.9 vCPU-minutes."]}}